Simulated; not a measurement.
{"formula": "MgCdGeCl6", "space_group": "P4_2nm", "property": "refractive index and optical absorption", "method": {"name": "r²SCAN+rVV10 by independent particles, moved to HSE06's gap, without excitons, local fields, phonons or spin–orbit coupling", "program": "dft", "known_error": "In our tests on 54 crystals with direct gaps over 1.2 eV, it missed the refractive index measured below the gap by 3% on average, while Abbe numbers were about a quarter too high, and absorption near the edge was often only half the measured."}, "notes": ["The onsets rest on HSE06's gap, which is too narrow in such halides, and leave out excitons, which lower a real edge and so take back part of that error. In our tests on five, that gap lay from 1.5 eV under the measured edge of absorption to 0.3 above it.", "Coordinates of k are in the reciprocal axes of the conventional cell.", "The remaining notes are on the crystal's structure and ground state.", "The gap of a halide in r²SCAN+rVV10 is typically 25 to 35% too narrow, by our tests."], "structure": {"cell": {"a": 6.116, "c": 11.626}, "sites": [["Mg", "2a", 0, 0, 0], ["Cd", "2a", 0, 0, 0.3342], ["Ge", "2a", 0, 0, 0.6677], ["Cl", "4c", 0.1923, 0.1923, 0.1608], ["Cl", "4c", 0.1944, 0.1944, 0.8412], ["Cl", "4c", 0.2079, 0.2079, 0.4974]], "relaxed_in": "r²SCAN+rVV10", "starting_structure": "a calculated one from the Alexandria database"}, "values": {"refractive_index_at_long_wavelengths": 1.96, "electronic_permittivity": 3.85, "refractive_index_at_589_nm": 2.02, "refractive_index_at_589_nm_by_polarisation": {"across c": 2.01, "along c": 2.04}, "birefringence_at_long_wavelengths": 0.034, "birefringence_at_589_nm": 0.031, "abbe_number": 21, "onset_of_direct_absorption_at_1_per_μm_eV": 4.29, "onset_above_band_gap_eV": 0.03, "onset_of_direct_absorption_at_10_per_μm_eV": 4.3, "direct_absorption_at_589_nm_per_μm": 0, "efficiency_of_an_ideal_solar_cell_0.5_μm_thick_by_direct_absorption_percent": 0.0}, "ground_state": {"method": "r²SCAN+rVV10", "program": "dft", "energy_above_hull_meV_per_atom": 55, "magnetic_order": "none"}, "notes_on_the_results": {"notes": ["Every transition is moved up by 0.63 eV, which makes the least direct gap 4.29 eV, as in HSE06. The band gap in HSE06 is 4.26 eV, and without phonons nothing is absorbed between the two.", "The transition across r²SCAN+rVV10's least direct gap, at a point near k = (0.25, 0.25, 0.5), is allowed: its Kane energy 2|p|²/m is 1.95 eV, as a mean over polarisations (2.8 across c and 0.27 along c).", "Up to 11 eV, the mean ε₂, smoothed by 0.1 eV, has peaks of 2.3 at 4.5 eV, 3.8 at 5.3 eV, 4.8 at 6.9 eV and 4.6 at 10.8 eV."]}, "run_times": {"this_property": ["HSE06 single point with band energies (18 atoms, 18 k-points, bands at 7 k-points): 28 s on 16 vCPUs (Intel Xeon).", "r²SCAN+rVV10 single point with independent-particle optics (18 atoms, 75 k-points, 166 bands, k·p interpolation between the k-points): 2.3 min on 4 vCPUs (Intel Xeon).", "r²SCAN+rVV10 single point with independent-particle optics (18 atoms, 75 k-points, 1 k-point for the optics, 41 empty bands): 87 s on 4 vCPUs (Intel Xeon).", "Together these used 22 vCPU-minutes."]}}